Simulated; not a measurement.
{"formula": "Cs2TcBr4Cl2", "space_group": "C2/m", "property": "magnetic ground state among collinear orders", "method": {"name": "r²SCAN+rVV10", "program": "dft", "known_error": "On insulators without a U in our tests, it told rightly whether a magnet has a net moment or is an antiferromagnet in 124 of 135, missed measured ordered moments by 0.4 μB on average, and gave an order to 9 of 22 that really have none. Its competing phases and elements may have used any of our builds. Put on one zero, their energies agreed within 0.13 meV per atom in nine of ten, but about one magnetic run in fifty ended in another state."}, "notes": ["The moments are spins alone, and a site's is that within a sphere whose radius is about 0.4 of its atom's shortest bond. That holds only a third to three quarters of a 4d or 5d ion's spin.", "Without a U, the gap in r²SCAN+rVV10 of a compound with moments on an open d shell can be several times too narrow."], "caution": "Some of these results are doubtful; see the notes after them.", "structure": {"cell": {"a": 12.708, "b": 7.347, "c": 6.136, "beta": 89.65}, "sites": [["Cs", "4i", 0.3308, 0, 0.2565], ["Tc", "2a", 0, 0, 0], ["Br", "8j", 0.0814, 0.244, 0.2338], ["Cl", "4i", 0.1539, 0, 0.7804]], "relaxed_in": "r²SCAN+rVV10", "starting_structure": "a calculated one from the Alexandria database"}, "values": {"magnetic_order": "antiferromagnetic", "kind_of_order_is_decided_in_this_method": true, "net_moment_μB_per_formula_unit": 0.0, "site_moments_μB": {"Tc": [2.06, -2.06], "Br": [0.03, -0.03], "Cl": [0.05, -0.05]}, "list_of_orders": [{"order": "the ground state's order (spins opposed in all of the Tc–Tc pairs at 6.14 Å and 2/3 at 7.34 Å)", "energy_meV_per_magnetic_atom": -11.5}, {"order": "spins opposed in none of the Tc–Tc pairs at 6.14 Å and 2/3 at 7.34 Å", "energy_meV_per_magnetic_atom": -5.8}, {"order": "spins opposed in all of the Tc–Tc pairs at 6.14 Å and none at 7.34 Å", "energy_meV_per_magnetic_atom": -5.7}, {"order": "parallel spins", "energy_meV_per_magnetic_atom": 0}]}, "ground_state": {"method": "r²SCAN+rVV10", "program": "dft", "energy_above_hull_meV_per_atom": 33}, "notes_on_the_results": {"notes": ["By their coarse meshes of k-points, the list's energies can be several meV off.", "Spins are opposed in all of the Tc–Tc pairs at 6.14 Å and in 2/3 at 7.34 Å. The spins form alternating (111) layers, 4.4 Å apart. With its spins parallel, the net moment is 3.00 μB per formula unit, which counts the spin outside the spheres too.", "This is the lowest state found from 11 collinear starts. The list's distances and energies, per Tc, are from rougher runs with fewer k-points, on the structure relaxed from parallel spins. With the full k-points, and relaxed only where that promised a gain, this state lies 11.5 meV per Tc below parallel spins. Relaxing this order promised next to no gain, so its structure is the one to which the parallel start relaxed. The list leaves out the state without moments, which lies at +1507."]}}